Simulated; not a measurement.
{"material": "amorphous Hf₅₈Al₄₂ oxynitride with 43% N", "family": "amorphous high-κ oxides", "design": {"base": "Hf", "second": "Al", "second_percent": 42, "third": null, "third_percent": 0, "fourth": null, "fourth_percent": 0, "nitrogen": 43}, "nominal_atomic_percent": {"Al": 16.98, "Hf": 23.45, "N": 25.61, "O": 33.95}, "method": "The learned potential PET-MAD-S 1.6 cooled 6 melts of about 101 atoms (starting temperature 4200 to 4500 K) at 92 to 99 K/ps, with its pressure corrected to DFT's, to 45% of their starting temperature, and then to 300 K in a few ps. r²SCAN+rVV10 then relaxed each glass's atoms and volume at 0 K. Springs kept the hot anions from pairing. So fast a quench leaves more disorder than a real glass has, and the composition may really crystallise or unmix. VASP then calculated the cells in r²SCAN+rVV10 at one k-point, without spin. A cell counts as relaxed if no force is over 0.15 eV/Å. A learned potential proposes how the ions follow a strain or a field, and directions in which it slides are pinned. That can leave one cell's modulus a fifth too high. The moduli are Voigt's averages, an upper bound. Neighbours are counted within 1.32 times the cation's usual distance to its three nearest anions, and their means are over the cations. The mean bond length averages each kind of bond's median. The formation energy is from the elements' crystals and molecules, whose runs had their own cutoff and k-meshes, with no correction. The electrons' responses are plain r²SCAN's. The spectrum is of independent electrons on a finer mesh, with the empty bands raised by HSE06's shift. Tauc's line is fitted where α is 30,000 to 200,000 per cm, and no gap is given where it ends well below the cells' lowest transitions. The index is at 633 nm, from ε∞ in a finite field, with that spectrum's dispersion.", "check_against_measurements": {"summary": "Against measurements on dense films and bulk glasses of oxides and oxynitrides, this method's mean error, and its root-mean-square error in a change, were: density 1% low and 5% (45 cases); Young's modulus 18% low and 21% (29 cases); index 1% high and 3% (34 cases); dielectric constant κ 3% low and 37% (76 cases); Tauc gap 13% low and 23% (31 cases, and 1 with no value). Over amorphous materials of all sorts, they were 1% high and 2% for 50 bond lengths, and 1% high and 13% for 53 coordination numbers. No formation energy or thermal conductivity was compared.", "properties": {"density": {"bar": "met", "least_change_taken_as_resolved": "12%"}, "Young's modulus": {"bar": "missed, with an error in a change of 21% (23% among films), against a bar of 11% and 64% for predicting no change", "least_change_taken_as_resolved": "26%"}, "refractive index": {"bar": "missed, with an error in a change of 4.1% among films, against a bar of 3.5% and 19% for predicting no change", "least_change_taken_as_resolved": "7%"}, "dielectric constant κ": {"bar": "missed, with an error in a change of 37% (45% among films), against a bar of 15% and 90% for predicting no change", "least_change_taken_as_resolved": "57%"}, "Tauc gap": {"bar": "missed, with an error in a change of 23%, against a bar of 9% and 39% for predicting no change", "least_change_taken_as_resolved": "26%"}, "mean bond length": {"bar": "missed, with an error in a change of 2.7% among films, against a bar of 2% and 22% for predicting no change", "least_change_taken_as_resolved": "4%"}, "mean coordination number": {"bar": "missed, with an error in a change of 13% (15% among films), against a bar of 10% and 69% for predicting no change", "least_change_taken_as_resolved": "17%"}}}, "density_g_per_cm3": {"mean": 7.628, "standard_error": 0.078, "cells": 6}, "youngs_modulus_gpa": {"mean": 167.182, "standard_error": 5.353, "cells": 6}, "refractive_index": {"mean": 2.239, "standard_error": 0.016, "cells": 4}, "static_dielectric_constant": {"mean": 18.228, "standard_error": 1.368, "cells": 4}, "tauc_gap_ev": {"mean": 3.632, "standard_error": 0.146, "cells": 4}, "mean_coordination": {"mean": 5.22, "standard_error": 0.061, "cells": 6}, "mean_bond_length_angstrom": {"mean": 2.029, "standard_error": 0.003, "cells": 6}, "formation_energy_ev_per_atom": {"mean": -2.617, "standard_error": 0.007, "cells": 6}, "reuss_lower_bound_on_youngs_modulus_gpa": 154.414, "neighbours": {"Al": {"N": {"number": 1.777, "median_distance_angstrom": 1.876}, "O": {"number": 2.641, "median_distance_angstrom": 1.816}}, "Hf": {"N": {"number": 2.965, "median_distance_angstrom": 2.141}, "O": {"number": 2.838, "median_distance_angstrom": 2.126}}, "N": {"Al": {"number": 1.181, "median_distance_angstrom": 1.876}, "Hf": {"number": 2.716, "median_distance_angstrom": 2.141}}, "O": {"Al": {"number": 1.32, "median_distance_angstrom": 1.816}, "Hf": {"number": 1.956, "median_distance_angstrom": 2.126}}}, "spectrum": {"note": "Near and below the gap it includes the defect states that so fast a quench leaves.", "photon_energy_ev": [2.6, 3.1, 3.6, 4.1, 4.6, 5.1, 5.6, 6.1, 6.6], "epsilon_2": [0.0, 0.0, 0.026, 0.345, 1.077, 2.212, 3.388, 4.097, 4.664]}, "notes_on_the_results": {"remarks": ["HSE06's highest filled and lowest empty levels at Γ, which may be a defect's, lie 3.55, 3.71, 3.88, 3.60 eV apart in the cells. It puts the six levels on each side of the gap 0.84 eV further apart, on average, than r²SCAN does.", "Tauc's line is fitted to the cells' mean r²SCAN spectrum of independent electrons, raised by that much, where α is 30,000 to 200,000 cm⁻¹. α first reaches 10,000 cm⁻¹ at 3.90 eV and 100,000 cm⁻¹ at 4.65 eV.", "The cells' own indices are 2.276, 2.253, 2.213, 2.213, and those cells' mean density is 7.656 g/cm³."]}, "run_times": ["melt and quench on the learned potential PET-MAD-S 1.6 (with VASP's single points, to correct its pressure), 6 runs (99 to 104 atoms): 4,081 to 8,728 s each on 4 vCPUs (AMD EPYC, Intel Xeon).", "r²SCAN+rVV10 relaxation in VASP, 6 runs (99 to 104 atoms): 301 to 1,185 s each on 16 vCPUs (AMD EPYC, Intel Xeon).", "r²SCAN response to a field in VASP, 4 runs (99 to 104 atoms): 1,291 to 1,638 s each on 16 vCPUs (AMD EPYC, Intel Xeon).", "r²SCAN+rVV10 force constants in VASP, 4 runs (99 to 104 atoms): 636 to 917 s each on 16 vCPUs (AMD EPYC).", "r²SCAN+rVV10 elastic constants in VASP, 6 runs (99 to 104 atoms): 848 to 1,551 s each on 16 vCPUs (AMD EPYC, Intel Xeon).", "HSE06 levels in VASP, 4 runs (99 to 104 atoms): 133 to 268 s each on 16 vCPUs (AMD EPYC, Intel Xeon).", "r²SCAN optical spectrum in VASP, 4 runs (99 to 104 atoms): 584 to 886 s each on 16 vCPUs (AMD EPYC, Intel Xeon)."]}